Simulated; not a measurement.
{"formula": "Dy(OH)2Cl", "space_group": "P2_1/m", "property": "Bader charges", "method": {"name": "r²SCAN+rVV10, with Bader's analysis of the density", "program": "our DFT code", "known_error": "In our tests on ten compounds of lanthanides with 4f in the core, our DFT code's charge on the lanthanide was 0.03 to 0.08 e higher than VASP's, and no other element's differed by more."}, "notes": ["A Bader charge is not an oxidation state: in a salt it's usually smaller, and in an alloy it also counts how the atoms share the space.", "Our own script averages the atoms' charges, and gives any maximum of the density on a bond between two like atoms of a non-metal or metalloid to those atoms.", "The remaining notes are on the crystal's structure and ground state.", "Dy is calculated as trivalent, with its 4f electrons held in the core, so their moment and levels are left out. Its PAW file is pslibrary's, regenerated with an added f projector that was set by agreement with VASP.", "The gap in r²SCAN+rVV10 is usually too narrow, but the 4f levels that are left out, above all Pr's and Tb's, can really lie inside a wide gap, and make the real one narrower still."], "structure": {"cell": {"a": 6.092, "b": 3.624, "c": 6.592, "beta": 108.52}, "sites": [["Dy", "2e", 0.2074, 0.25, 0.3814], ["O", "2e", 0.0564, 0.25, 0.6623], ["O", "2e", 0.603, 0.25, 0.4116], ["H", "2e", 0.1633, 0.25, 0.8067], ["H", "2e", 0.6213, 0.25, 0.2711], ["Cl", "2e", 0.7361, 0.25, 0.9328]], "relaxed_in": "r²SCAN+rVV10", "starting_structure": "a measured one from the Crystallography Open Database"}, "values": {"mean_charges_e": {"Dy": 2.25, "O": -1.33, "H": 0.59, "Cl": -0.77}, "mean_basin_volumes_Å3": {"Dy": 13.3, "O": 12.7, "H": 2.1, "Cl": 26.0}}, "ground_state": {"method": "r²SCAN+rVV10", "program": "our DFT code", "energy_above_hull_meV_per_atom": 0, "magnetic_order_without_4f_moments": "none"}, "run_times": {"this_property": ["Our DFT code, r²SCAN+rVV10 single point with Bader charges (12 atoms, 280 k-points): 8 s on 16 vCPUs (AMD EPYC)."]}}